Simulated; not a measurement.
{"formula": "C4H9Li2MoNO9", "space_group": "C2/m", "property": "lattice thermal conductivity", "of": {"temperature_K": 300}, "method": {"name": "the phonons' Boltzmann equation by relaxation times, with three-phonon and isotope scattering, and wave-like tunnelling between branches, on forces from r²SCAN+U+rVV10", "program": "The DFT code and phono3py 4.13, with our own scripts for the force constants", "known_error": "In our tests near 300 K, some in PBEsol, crystals that were too anharmonic for this method or had imaginary modes came out at 0.3 to 4 times the measured value."}, "notes": ["Hydrogen's zero-point motion is large, and its effect on the force constants is left out. An element's sites are numbered in the order in which the structure lists them.", "Wavevectors q are in the reciprocal axes of the conventional cell.", "The remaining notes are on the crystal's structure and ground state.", "In our tests on oxides, the gap in r²SCAN with a U missed measured ones by 0.5 eV on average, and was about as often too wide as too narrow."], "caution": "Some of these results are doubtful; see the notes after them.", "structure": {"cell": {"a": 12.812, "b": 14.209, "c": 5.093, "beta": 96.19}, "sites": [["Li", "4g", 0, 0.0993, 0], ["Li", "4h", 0, 0.217, 0.5], ["Mo", "4i", 0.1475, 0, 0.5429], ["C", "8j", 0.1524, 0.4129, 0.6642], ["C", "8j", 0.1569, 0.3724, 0.3907], ["O", "4i", 0.0962, 0, 0.8489], ["O", "8j", 0.0935, 0.2073, 0.8594], ["O", "8j", 0.0956, 0.0975, 0.3682], ["O", "8j", 0.0932, 0.3104, 0.3095], ["O", "8j", 0.2302, 0.4031, 0.2623], ["N", "4i", 0.2867, 0, 0.2934], ["H", "4i", 0.2498, 0, 0.1054], ["H", "8j", 0.071, 0.4209, 0.7065], ["H", "8j", 0.0997, 0.2474, 1.018], ["H", "8j", 0.161, 0.1771, 0.8516], ["H", "8j", 0.1873, 0.3599, 0.8018]], "relaxed_in": "r²SCAN+U+rVV10 (U = 2.7 eV on Mo)", "starting_structure": "a measured one from the Crystallography Open Database"}, "values": {"conductivity_W_per_m_K": null}, "ground_state": {"method": "r²SCAN+U+rVV10", "program": "dft", "energy_above_hull_meV_per_atom": 104, "magnetic_order": "none"}, "notes_on_the_results": {"notes": ["The conductivity isn't settled, since the fitted force constants give imaginary phonons, among them one of 31i cm⁻¹ at q = (0, 0, 1/2) (in the Brillouin zone of C2/m), with 52% of its kinetic energy on C (47% on C1), 29% on H (15% on H2 and 13% on H5) and 15% on O, so the crystal may be unstable at 0 K in this method, though the error from the fit or the k-points can be as large in a soft mode.", "With the imaginary modes simply left out, phono3py gives 1.6 W/(m K) at 300 K, as a mean over directions, with principal values from 1.4 to 1.7. That is by relaxation times and tunnelling, and without four-phonon scattering. It may be far off, and counts as no value. In our test in DFT, five real crystals with modes of up to 110i cm⁻¹ came out at 0.3 to 1.9 times their measured conductivities.", "Its harmonic spectrum, by frozen waves, leaves it unsettled whether any mode is imaginary. The lowest came out at 28i cm⁻¹ at q = (0, 0, 1/2)."]}, "run_times": {"this_property": ["Drawing of randomly displaced supercells: 8 s on 4 vCPUs (Intel Xeon).", "r²SCAN+U+rVV10 single point, 74 runs: from 13 s (156 atoms, 3 k-points) to 89 s (260 atoms, 4 k-points) on 16 vCPUs, summing to 43 min.", "r²SCAN+U DFPT permittivity and Born charges with their ground state (52 atoms, 24 k-points, further k-points of its own for the field's response): 69 s on 16 vCPUs (Intel Xeon).", "phono3py, harmonic phonons, after a fit of force constants to given forces (52 atoms, 90 q-points): 19 min on 16 vCPUs (AMD EPYC).", "phono3py, phonon Boltzmann transport by relaxation times with three-phonon scattering, after a fit of force constants to given forces (52 atoms, 90 q-points): 27 min on 16 vCPUs (AMD EPYC).", "Together these used 24 vCPU-hours."]}}